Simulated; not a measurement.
{"formula": "AgIn6Bi2", "space_group": "P2_1/c", "property": "Bader charges", "method": {"name": "r²SCAN+rVV10, with Bader's analysis of the density", "program": "our DFT code", "known_error": "In our tests on over 100 crystals, our DFT code's and VASP's mean charges of an element differed by 0.01 e in the median, and by about 0.3 e at most, in perchlorates, where our DFT code's match a calculation with all the electrons."}, "notes": ["Sites are numbered by element in the order of the structure's list, and are given only where an element's atoms differ by 0.05 e or more.", "A Bader charge is not an oxidation state: in a salt it's usually smaller, and in an alloy it also counts how the atoms share the space.", "Our own script averages the atoms' charges, and gives any maximum of the density on a bond between two like atoms of a non-metal or metalloid to those atoms.", "Electrons between the atoms, as in an electride, count as an atom's unless the density has a maximum there.", "The values leave out spin–orbit coupling."], "structure": {"cell": {"a": 7.96, "b": 9.086, "c": 6.639, "beta": 97.28}, "sites": [["Ag", "2a", 0, 0, 0], ["In", "4e", 0.0162, 0.1973, 0.6427], ["In", "4e", 0.329, 0.5563, 0.7342], ["In", "4e", 0.3819, 0.2493, 0.9994], ["Bi", "4e", 0.2679, 0.5759, 0.2185]], "relaxed_in": "r²SCAN+rVV10", "starting_structure": "a calculated one from the Alexandria database"}, "values": {"mean_charges_e": {"Ag": -0.34, "In": 0.13, "Bi": -0.23}, "charges_of_unlike_sites_e": {"In1": 0.17, "In2": 0.13, "In3": 0.09}, "mean_basin_volumes_Å3": {"Ag": 21.8, "In": 25.5, "Bi": 31.5}}, "ground_state": {"method": "r²SCAN+rVV10", "program": "our DFT code", "energy_above_hull_meV_per_atom": 80, "magnetic_order": "none"}, "run_times": {"this_property": ["Our DFT code, r²SCAN+rVV10 single point with Bader charges (18 atoms, 180 k-points): 38 s on 16 vCPUs (Intel Xeon)."]}}